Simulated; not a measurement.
{"material": "amorphous SiO₂/largely crystalline HfO₂ with an oxide layer of 50% Sn and 50% Sr", "family": "dipole layers between amorphous silica and largely crystalline hafnia", "design": {"dopant": "Sr", "codopant": "Sn", "share": 50}, "added_cations_1e14_per_cm2": {"Sn": 3.63, "Sr": 3.63}, "method": "Learned potentials made this structure. NEP89 quenched the two films, and PET-MAD relaxed them, and then, with every mass set to 25 u, melted the middle of the stack at 5000 K, held it at 3200 K for 4.5 ps, cooled it to 1400 K in 9 ps and then to 100 K, and relaxed it. r²SCAN at 500 eV (PAW, Γ point, dipole correction) then relaxed it for up to 12 steps, towards 0.12 eV/Å. Atoms tagged 0 stayed where the potentials put them, and those tagged 2 moved as one body. The undoped stacks' and crystalline oxides' values were calculated beforehand in the DFT code, with the same PAW files. A threshold shift is the vacuum step of a blank, which is the same stack with a layer of HfO₂, less this stack's.", "check_against_measurements": "This method missed its check: for six elements, differences between mean shifts were 0.32 V off, where 0.25 was allowed and predicting no change gives 0.44. That supports a large change's direction, and not its size. The other quantities are unchecked. No measured shift was compared for Sn. Measured with Sr alone, in other stacks: the most negative of five caps of unknown dose (Kirsch et al., Applied Physics Letters, 2008), whose shifts were 0.25 to 0.6 V in size (Sivasubramani et al., VLSI Symposium 2007).", "limits": "There is no silicon channel, gate metal or fixed charge, and the layer was put at the interface by hand. The potentials have no explicit long-range electrostatics. PET-MAD's energies favour large dipoles more than r²SCAN's do, so it probably exaggerates differences between layers. The slab's free faces can set its gap. The melt's height is fixed by an assumed volume for each oxide, which the added thickness mostly repeats.", "note": "This is one small glass. Its step scatters from glass to glass by 0.6 to 1.2 V, depending on the layer, so only the mean of many is a prediction. A state's shares are as the DFT code divides it among the atoms, and another division would give other shares.", "zero_of_the_shifts": "The blank only adds HfO₂ to HfO₂, which should shift nothing, yet its vacuum step lies 0.26 ± 0.05 V from that of the stack with no layer, for an unknown cause. So the zero of these shifts is unsure by about that much, and those from the blank were mostly more negative than the measured ones.", "threshold_shift_of_all_cells_V": {"mean": -0.624, "standard_error": 0.077, "cells": 123, "mean_from_the_stack_with_no_layer": -0.378}, "r2SCAN": {"vacuum_step_hafnia_less_silica_eV": -0.802, "slab_gap_eV": 3.224, "highest_filled_state_shares": {"O": 0.95, "Si": 0.0, "Hf": 0.02, "Sr": 0.03, "Sn": 0.01}, "lowest_empty_state_shares": {"O": 0.6, "Si": 0.04, "Hf": 0.07, "Sr": 0.04, "Sn": 0.25}, "threshold_shift_V": -0.621, "largest_force_left_eV_per_angstrom": 0.083, "dopants": {"Sn": {"effective_coordination_number": 4.9, "oxygen_bond_angstrom": 2.019, "share_of_its_oxygens_on_Si": 0.33, "share_of_its_oxygens_on_Hf": 0.62}, "Sr": {"effective_coordination_number": 4.15, "oxygen_bond_angstrom": 2.463, "share_of_its_oxygens_on_Si": 0.41, "share_of_its_oxygens_on_Hf": 0.53}}, "Si_O_Si_bridges": 43, "oxygens_on_one_Si": 11, "O_O_bonds": 0}, "structure_from_the_learned_potentials": {"cell_angstrom": [10.5, 10.5, 29.0], "elements": "O O Si O O O O O O Si Si O Si Si Si O O O Si O O O Si O O O Si Si O O Si O O O Si O Si O O Si O O O O O Si O Si O Si Si O O Si Si Si O O O O O Si O O O O Si Si O O O O Hf Hf O Hf O O Hf O Hf O O Hf Hf O Hf O Hf O O O O O O Hf O O O O O Hf O Hf O O Hf Hf O O Hf O O O O O O O O O Hf O O O O Hf O O Hf Hf Hf O O Hf O Hf Hf O O O O O Hf O Sr Sr Sn O O Sr Sr O O Sn O O O O O O O O Sn Sn", "tags": "10000100011111010100010000011110100100011101110110011100100100010010101011121212111122212122221111112211112121212221212212112212111122222222112211111111111111111111", "positions_angstrom": [[5.269, 4.376, 9.981], [2.27, 1.735, 8.21], [4.449, 5.534, 6.013], [8.019, 7.15, 5.02], [8.524, 3.012, 6.245], [9.631, 5.709, 9.928], [5.318, 6.712, 5.272], [0.569, 9.319, 8.46], [6.514, 10.289, 7.51], [2.781, 1.46, 9.724], [2.296, 7.936, 11.656], [5.716, 9.01, 9.517], [0.997, 1.883, 14.047], [1.054, 0.249, 11.675], [6.81, 8.898, 8.328], [3.198, 4.127, 16.97], [5.598, 1.404, 5.647], [8.313, 9.055, 8.97], [6.651, 0.181, 5.912], [6.735, 7.722, 7.218], [9.37, 0.597, 7.664], [3.547, 4.772, 12.016], [8.494, 4.187, 7.357], [1.124, 5.967, 8.136], [9.398, 8.479, 6.711], [2.342, 7.92, 6.989], [1.857, 1.486, 6.622], [9.884, 4.054, 9.937], [0.998, 4.287, 10.138], [3.056, 7.194, 12.895], [8.879, 3.114, 12.759], [7.057, 4.287, 8.058], [8.03, 7.631, 12.265], [2.818, 5.676, 5.919], [5.484, 4.293, 8.402], [2.141, 2.72, 14.807], [4.62, 2.615, 6.145], [8.17, 0.663, 5.476], [8.886, 5.684, 6.941], [4.151, 9.421, 9.826], [2.069, 9.53, 11.85], [5.493, 6.281, 12.942], [1.88, 10.378, 6.391], [4.117, 0.499, 10.348], [0.672, 7.864, 12.82], [0.787, 5.877, 9.717], [4.791, 5.529, 7.608], [3.953, 5.857, 13.13], [3.233, 2.853, 10.329], [1.972, 9.331, 7.624], [1.638, 6.504, 6.669], [9.207, 3.177, 11.121], [1.619, 1.393, 12.668], [0.8, 7.136, 14.274], [9.27, 1.555, 6.341], [6.573, 7.714, 5.598], [1.463, 7.021, 10.576], [0.367, 1.914, 6.064], [4.869, 4.063, 5.413], [10.01, 10.33, 11.915], [4.868, 2.918, 7.747], [9.285, 6.987, 6.059], [3.149, 9.836, 8.616], [8.871, 3.969, 18.845], [9.59, 3.572, 8.385], [6.321, 9.27, 5.126], [4.359, 3.646, 11.169], [9.541, 9.507, 7.967], [1.356, 0.891, 10.244], [3.066, 2.214, 5.825], [3.664, 8.181, 10.674], [0.346, 6.641, 5.667], [4.693, 7.581, 19.864], [8.098, 2.536, 19.862], [10.029, 1.422, 20.346], [3.049, 0.72, 22.443], [4.987, 9.298, 18.782], [8.299, 9.811, 21.964], [3.114, 10.297, 18.727], [6.548, 7.406, 23.977], [1.414, 2.39, 19.966], [8.386, 1.266, 18.298], [6.386, 1.145, 16.435], [4.897, 2.348, 20.044], [10.049, 5.967, 22.454], [3.045, 4.593, 23.928], [8.302, 3.302, 23.55], [8.84, 6.977, 17.924], [4.8, 8.554, 23.548], [2.991, 8.762, 20.104], [1.3, 7.083, 22.162], [4.798, 1.838, 22.157], [4.8, 7.085, 22.159], [3.047, 9.844, 23.911], [9.768, 7.476, 14.758], [9.922, 10.406, 18.8], [6.367, 3.525, 19.696], [8.002, 9.379, 18.943], [10.109, 8.876, 20.123], [0.24, 4.671, 16.444], [10.048, 7.405, 23.977], [3.049, 5.966, 22.454], [3.006, 1.023, 20.393], [10.121, 5.291, 18.184], [9.772, 9.708, 16.817], [7.13, 6.742, 15.305], [6.548, 5.97, 22.451], [2.886, 5.088, 18.689], [10.053, 2.153, 23.97], [4.374, 6.507, 18.237], [8.299, 8.557, 23.549], [6.578, 6.929, 20.299], [8.304, 4.562, 21.971], [1.303, 1.837, 22.152], [1.295, 9.809, 21.964], [3.74, 5.42, 14.689], [6.551, 9.849, 23.92], [1.259, 1.14, 18.434], [4.804, 9.81, 21.965], [10.054, 4.595, 23.928], [1.282, 7.716, 19.888], [3.049, 2.15, 23.977], [6.592, 8.931, 16.74], [1.037, 4.075, 19.051], [4.795, 4.559, 21.971], [4.798, 3.302, 23.552], [10.05, 6.332, 20.264], [6.55, 4.596, 23.922], [8.285, 8.179, 16.202], [8.425, 7.634, 19.848], [9.326, 8.817, 13.062], [3.022, 6.294, 20.405], [8.298, 7.086, 22.16], [10.051, 0.718, 22.444], [6.549, 2.156, 23.973], [1.299, 8.553, 23.548], [6.549, 0.72, 22.445], [3.052, 7.403, 23.98], [10.048, 9.847, 23.919], [8.3, 1.837, 22.157], [0.553, 0.567, 14.917], [4.566, 1.326, 18.368], [1.302, 3.302, 23.55], [1.299, 4.558, 21.969], [4.241, 1.989, 16.042], [8.497, 1.26, 15.441], [7.358, 6.213, 13.438], [10.187, 2.808, 13.744], [1.415, 6.492, 18.298], [6.503, 1.011, 11.404], [4.746, 7.501, 16.056], [6.53, 0.982, 20.277], [1.319, 9.166, 18.28], [1.974, 4.586, 15.469], [3.264, 3.496, 19.873], [3.1, 10.255, 16.601], [1.768, 7.931, 15.346], [1.094, 5.596, 14.034], [8.33, 4.564, 13.204], [5.276, 2.742, 12.079], [7.909, 1.893, 13.061], [8.244, 9.51, 14.523], [1.241, 9.652, 16.236], [6.499, 0.041, 18.083]]}, "structure_after_r2SCAN": {"cell_angstrom": [10.5, 10.5, 29.0], "elements": "O O Si O O O O O O Si Si O Si Si Si O O O Si O O O Si O O O Si Si O O Si O O O Si O Si O O Si O O O O O Si O Si O Si Si O O Si Si Si O O O O O Si O O O O Si Si O O O O Hf Hf O Hf O O Hf O Hf O O Hf Hf O Hf O Hf O O O O O O Hf O O O O O Hf O Hf O O Hf Hf O O Hf O O O O O O O O O Hf O O O O Hf O O Hf Hf Hf O O Hf O Hf Hf O O O O O Hf O Sr Sr Sn O O Sr Sr O O Sn O O O O O O O O Sn Sn", "tags": "10000100011111010100010000011110100100011101110110011100100100010010101011121212111122212122221111112211112121212221212212112212111122222222112211111111111111111111", "positions_angstrom": [[5.266, 4.4, 9.98], [2.27, 1.735, 8.21], [4.449, 5.534, 6.013], [8.019, 7.15, 5.02], [8.524, 3.012, 6.245], [9.634, 5.726, 9.914], [5.318, 6.712, 5.272], [0.569, 9.319, 8.46], [6.514, 10.289, 7.51], [2.77, 1.497, 9.737], [2.279, 7.964, 11.676], [5.706, 9.018, 9.504], [0.973, 1.924, 14.124], [1.06, 0.295, 11.729], [6.81, 8.898, 8.328], [3.152, 4.273, 17.04], [5.598, 1.404, 5.647], [8.315, 9.055, 8.966], [6.651, 0.181, 5.912], [6.735, 7.722, 7.218], [9.37, 0.597, 7.664], [3.493, 4.832, 11.997], [8.494, 4.187, 7.357], [1.124, 5.967, 8.136], [9.398, 8.479, 6.711], [2.342, 7.92, 6.989], [1.857, 1.486, 6.622], [9.881, 4.073, 9.938], [0.994, 4.302, 10.144], [3.07, 7.251, 12.918], [8.876, 3.168, 12.777], [7.057, 4.287, 8.058], [8.053, 7.641, 12.277], [2.818, 5.676, 5.919], [5.484, 4.293, 8.402], [2.08, 2.79, 14.904], [4.62, 2.615, 6.145], [8.17, 0.663, 5.476], [8.886, 5.684, 6.941], [4.146, 9.44, 9.833], [2.074, 9.567, 11.827], [5.488, 6.246, 12.904], [1.88, 10.378, 6.391], [4.104, 0.528, 10.338], [0.678, 7.924, 12.835], [0.789, 5.891, 9.722], [4.791, 5.529, 7.608], [3.934, 5.887, 13.134], [3.232, 2.899, 10.308], [1.972, 9.331, 7.624], [1.638, 6.504, 6.669], [9.184, 3.216, 11.128], [1.647, 1.37, 12.789], [0.787, 7.217, 14.303], [9.27, 1.555, 6.341], [6.573, 7.714, 5.598], [1.466, 7.032, 10.588], [0.367, 1.914, 6.064], [4.869, 4.063, 5.413], [10.016, 10.383, 11.97], [4.868, 2.918, 7.747], [9.285, 6.987, 6.059], [3.149, 9.836, 8.616], [8.824, 4.037, 18.887], [9.59, 3.572, 8.385], [6.321, 9.27, 5.126], [4.33, 3.708, 11.171], [9.541, 9.507, 7.967], [1.343, 0.983, 10.309], [3.066, 2.214, 5.825], [3.658, 8.203, 10.688], [0.346, 6.641, 5.667], [4.629, 7.692, 19.963], [8.036, 2.627, 19.932], [9.963, 1.512, 20.425], [2.984, 0.846, 22.534], [4.932, 9.397, 18.859], [8.234, 9.938, 22.055], [3.057, 10.408, 18.809], [6.483, 7.532, 24.069], [1.357, 2.497, 20.049], [8.32, 1.355, 18.359], [6.324, 1.161, 16.471], [4.846, 2.45, 20.129], [9.984, 6.093, 22.545], [2.98, 4.719, 24.019], [8.238, 3.429, 23.642], [8.772, 7.072, 17.992], [4.736, 8.68, 23.639], [2.924, 8.882, 20.178], [1.236, 7.21, 22.253], [4.733, 1.964, 22.248], [4.735, 7.212, 22.251], [2.982, 9.97, 24.002], [9.748, 7.554, 14.768], [9.851, 10.504, 18.889], [6.318, 3.628, 19.782], [7.929, 9.491, 19.062], [10.039, 8.98, 20.21], [0.216, 4.807, 16.515], [9.983, 7.532, 24.068], [2.984, 6.093, 22.545], [2.951, 1.136, 20.475], [10.063, 5.386, 18.262], [9.698, 9.759, 16.893], [7.109, 6.794, 15.296], [6.483, 6.096, 22.542], [2.82, 5.203, 18.778], [9.988, 2.279, 24.062], [4.328, 6.61, 18.343], [8.234, 8.683, 23.64], [6.514, 7.049, 20.389], [8.239, 4.688, 22.062], [1.238, 1.963, 22.243], [1.23, 9.935, 22.055], [3.721, 5.448, 14.692], [6.486, 9.975, 24.011], [1.203, 1.254, 18.523], [4.74, 9.936, 22.056], [9.989, 4.722, 24.02], [1.216, 7.822, 19.984], [2.984, 2.276, 24.069], [6.568, 8.95, 16.821], [0.98, 4.191, 19.147], [4.73, 4.686, 22.063], [4.734, 3.429, 23.644], [9.982, 6.434, 20.341], [6.485, 4.722, 24.013], [8.25, 8.23, 16.23], [8.359, 7.73, 19.927], [9.3, 8.868, 13.099], [2.956, 6.41, 20.492], [8.233, 7.212, 22.251], [9.986, 0.844, 22.536], [6.484, 2.282, 24.065], [1.234, 8.679, 23.64], [6.484, 0.846, 22.537], [2.987, 7.53, 24.071], [9.984, 9.973, 24.01], [8.236, 1.963, 22.249], [0.487, 0.652, 15.029], [4.523, 1.416, 18.447], [1.237, 3.428, 23.641], [1.234, 4.684, 22.06], [4.197, 2.083, 16.13], [8.441, 1.32, 15.486], [7.334, 6.244, 13.437], [10.187, 2.85, 13.741], [1.354, 6.608, 18.392], [6.511, 1.138, 11.398], [4.734, 7.492, 16.134], [6.472, 1.101, 20.379], [1.244, 9.272, 18.366], [1.935, 4.67, 15.524], [3.212, 3.6, 19.936], [3.013, 10.356, 16.683], [1.724, 8.025, 15.393], [1.085, 5.675, 14.075], [8.351, 4.625, 13.223], [5.237, 2.819, 12.102], [7.883, 1.968, 13.095], [8.214, 9.571, 14.553], [1.173, 9.718, 16.329], [6.447, 0.101, 18.136]]}, "run_times": ["melt and quench of 2 cells with the learned potential PET-MAD, 64 runs (164 atoms): 2,154 to 6,388 s each on 4 vCPUs (AMD EPYC, Intel Xeon).", "r²SCAN relaxation, 127 runs (164 atoms): 113 to 1,072 s each on 16 vCPUs (AMD EPYC, Intel Xeon).", "HSE06 single point, 3 runs (164 atoms): 432 to 1,224 s each on 16 vCPUs (AMD EPYC, Intel Xeon)."]}